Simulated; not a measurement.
{"material": "β-Al₀.₇₅Ga₁.₂₅O₃/β-Al₀.₅Ga₁.₅O₃ on β-Al₀.₇₅Ga₁.₂₅O₃(−201)", "family": "junctions of β-Ga₂O₃'s alloys", "design": {"substrate": "beta-Al0.75Ga1.25O3", "face": "-201", "first": "beta-Al0.75Ga1.25O3", "second": "beta-Al0.5Ga1.5O3"}, "junction": "β-Al₀.₇₅Ga₁.₂₅O₃/β-Al₀.₅Ga₁.₅O₃ on β-Al₀.₇₅Ga₁.₂₅O₃(−201)", "structure": "β-gallia", "substrate": "β-Al₀.₇₅Ga₁.₂₅O₃", "face": "(−201)", "method": {"program": "dft", "version": "0.2.0 for most permittivities and relaxations of superlattices", "settings": "PAW at 520 eV. Each layer is relaxed in r²SCAN as a strained bulk crystal. Its band edges are those of a dielectric-dependent hybrid, which is PBE0 with its share of exact exchange set once to the inverse of the layer's electronic permittivity in r²SCAN. r²SCAN adds the shifts from a finer k-mesh and from spin–orbit coupling. The potentials at the atoms of an r²SCAN superlattice line up the two layers, whose middles are held while the interfaces relax, and the barriers are the mean of its two interfaces'."}, "check_against_measurements": {"summary": "The barrier for electrons was compared with 10 measured junctions of β-(Al,Ga)₂O₃ on β-Ga₂O₃ (Bhuiyan et al., 2020, 2021 and 2023; Wakabayashi et al., 2018), each a valence offset from photoemission plus measured gaps, with up to 52% Al, which was rounded to eighths. Its mean error was 0.07 eV in a value and 0.12 eV in a change between two junctions, but nine of the ten come from one laboratory and are uncertain by 0.15 to 0.2 eV, and four are on (100), which isn't offered here since its calculated value depends by up to 0.2 eV on where the alloy's cell is cut. The barrier for holes, on which the type of alignment rests, failed its check, and the face's effect, alloys with In or more Al, other substrates and the gaps are unchecked.", "properties": {"barrier for electrons": {"bar": "met", "least_change_taken_as_resolved": "0.2 eV"}}, "failed": {"barrier for holes": "an error in a change of 0.133 eV, against a bar of 0.06 and 0.125 for predicting no change"}}, "warnings": "An alloy is one small ordered cell, the interfaces are undoped, and the atoms don't vibrate. Whether a layer could be grown, or would relax its strain, separate or take another structure, is untested.", "definitions": "The barrier for electrons is the second layer's conduction edge less the first's, and that for holes is the first's valence edge less the second's. Of the four methods, the last is the result, and the only one that the check against measurements speaks of. The substrate only sets the lattice in the plane. Strain is positive under tension, against a lattice that in an alloy is interpolated linearly between calculated ones.", "barriers_from_the_first_layer_into_the_second_eV": {"r²SCAN": {"electrons": -0.224, "holes": -0.024}, "HSE06": {"electrons": -0.214, "holes": -0.033}, "dielectric-dependent hybrid": {"electrons": -0.247, "holes": -0.089}, "that hybrid with spin–orbit coupling": {"electrons": -0.247, "holes": -0.089}}, "calculated_alignment": "between straddling and staggered, as one barrier is under 0.1 eV", "layers": [{"material": "β-Al₀.₇₅Ga₁.₂₅O₃", "is_an_ordered_model_of_an_alloy": true, "strains_along_the_cell_vectors_in_the_plane_percent": [0.0, 0.0], "principal_strains_in_the_plane_percent": [-0.0, 0.0], "strain_along_the_growth_percent": -0.1, "mean_bonds_A": {"Al–O": 1.936, "Ga–O": 1.988, "Ga–O in tetrahedra": 1.843}, "electronic_permittivity_r2scan": 3.45, "share_of_exact_exchange": 0.29, "orbitals_of_the_edges_r2scan": {"valence": {"O 2p": 0.985, "Ga 4p": 0.005}, "conduction": {"O 2s": 0.309, "O 2p": 0.052, "Al 3s": 0.131, "Ga 4s": 0.496, "Ga 4p": 0.011}}, "gap_eV": {"r²SCAN": 3.66, "HSE06": 4.795, "dielectric-dependent hybrid": 5.946, "that hybrid with spin–orbit coupling": 5.946}, "structure_before_relaxing_A": {"symbols": ["O", "O", "O", "O", "O", "O", "O", "O", "O", "O", "O", "O", "Al", "Al", "Al", "Ga", "Ga", "Ga", "Ga", "Ga"], "cell": [[14.530355, 0.0, 0.0], [0.0, 2.991, 0.0], [3.385299, 0.0, 4.632968]], "positions": [[3.248361, 0.0, 1.005354], [10.513539, 1.4955, 1.005354], [12.877612, 0.0, 1.019253], [5.612435, 1.4955, 1.019253], [8.104161, 0.0, 1.227737], [15.369338, 1.4955, 1.227737], [9.811494, 0.0, 3.405232], [2.546316, 1.4955, 3.405232], [5.038042, 0.0, 3.613715], [12.30322, 1.4955, 3.613715], [14.667293, 0.0, 3.627614], [7.402115, 1.4955, 3.627614], [4.960633, 0.0, 0.027798], [12.22581, 1.4955, 0.027798], [12.955022, 0.0, 4.60517], [5.689844, 1.4955, 4.60517], [14.525964, 0.0, 1.783693], [7.260786, 1.4955, 1.783693], [3.389691, 0.0, 2.849275], [10.654869, 1.4955, 2.849275]]}, "structure_after_relaxing_A": {"symbols": ["O", "O", "O", "O", "O", "O", "O", "O", "O", "O", "O", "O", "Al", "Al", "Al", "Ga", "Ga", "Ga", "Ga", "Ga"], "cell": [[14.530355, 0.0, 0.0], [0.0, 2.991, 0.0], [3.400521, 0.0, 4.628432]], "positions": [[3.30967, 0.0, 0.994753], [10.526318, 1.4955, 0.982603], [12.834397, -0.0, 0.978918], [5.634833, 1.4955, 0.960119], [8.169045, 0.0, 1.182758], [15.360986, 1.4955, 1.227506], [9.8053, -0.0, 3.434029], [2.484956, 1.4955, 3.448202], [5.045554, 0.0, 3.590169], [12.34493, 1.4955, 3.650314], [14.651813, -0.0, 3.663766], [7.463234, 1.4955, 3.630323], [4.983233, 0.0, 0.006579], [12.187072, 1.4955, 0.017286], [12.986384, 0.0, 4.624654], [5.713188, 1.4955, 4.613588], [14.468438, -0.0, 1.803399], [7.278857, 1.4955, 1.768512], [3.368653, -0.0, 2.856913], [10.691898, 1.4955, 2.849924]]}}, {"material": "β-Al₀.₅Ga₁.₅O₃", "is_an_ordered_model_of_an_alloy": true, "strains_along_the_cell_vectors_in_the_plane_percent": [-0.47, -0.53], "principal_strains_in_the_plane_percent": [-0.53, -0.47], "strain_along_the_growth_percent": 0.32, "mean_bonds_A": {"Al–O": 1.936, "Ga–O": 1.985, "Ga–O in tetrahedra": 1.841}, "electronic_permittivity_r2scan": 3.55, "share_of_exact_exchange": 0.282, "orbitals_of_the_edges_r2scan": {"valence": {"O 2p": 0.984, "Ga 4p": 0.006, "Ga 3d": 0.006}, "conduction": {"O 2s": 0.308, "O 2p": 0.046, "Al 3s": 0.074, "Ga 4s": 0.558, "Ga 4p": 0.014}}, "gap_eV": {"r²SCAN": 3.412, "HSE06": 4.547, "dielectric-dependent hybrid": 5.61, "that hybrid with spin–orbit coupling": 5.61}, "structure_before_relaxing_A": {"symbols": ["O", "O", "O", "O", "O", "O", "O", "O", "O", "O", "O", "O", "Al", "Ga", "Al", "Ga", "Ga", "Ga", "Ga", "Ga"], "cell": [[14.530355, 0.0, 0.0], [0.0, 2.991, 0.0], [3.408536, 0.0, 4.665916]], "positions": [[3.253404, 0.0, 1.012504], [10.518581, 1.4955, 1.012504], [12.882725, 0.0, 1.026501], [5.617547, 1.4955, 1.026501], [8.110318, 0.0, 1.236468], [15.375496, 1.4955, 1.236468], [9.828573, 0.0, 3.429448], [2.563396, 1.4955, 3.429448], [5.056167, 0.0, 3.639414], [12.321345, 1.4955, 3.639414], [14.685488, 0.0, 3.653412], [7.42031, 1.4955, 3.653412], [4.960772, 0.0, 0.027995], [12.22595, 1.4955, 0.027995], [12.97812, 0.0, 4.63792], [5.712942, 1.4955, 4.63792], [14.53491, 0.0, 1.796378], [7.269732, 1.4955, 1.796378], [3.403982, 0.0, 2.869538], [10.669159, 1.4955, 2.869538]]}, "structure_after_relaxing_A": {"symbols": ["O", "O", "O", "O", "O", "O", "O", "O", "O", "O", "O", "O", "Al", "Ga", "Al", "Ga", "Ga", "Ga", "Ga", "Ga"], "cell": [[14.530355, 0.0, 0.0], [0.0, 2.991, 0.0], [3.395343, 0.0, 4.666874]], "positions": [[3.318521, 0.0, 0.985241], [10.461355, 1.4955, 1.009817], [12.85349, 0.0, 1.054022], [5.62121, 1.4955, 0.967613], [8.137492, 0.0, 1.20132], [15.38562, 1.4955, 1.230994], [9.788206, 0.0, 3.465554], [2.540078, 1.4955, 3.43588], [5.072208, 0.0, 3.612851], [12.304488, 1.4955, 3.69926], [14.607178, 0.0, 3.681633], [7.464343, 1.4955, 3.657057], [4.98615, 0.0, -0.002398], [12.199418, 1.4955, 0.023009], [12.939549, 0.0, 4.669272], [5.72628, 1.4955, 4.643865], [14.509429, 0.0, 1.8244], [7.259099, 1.4955, 1.794038], [3.41627, 0.0, 2.842474], [10.666599, 1.4955, 2.872836]]}}], "superlattice": {"thicknesses_A": {"β-Al₀.₅Ga₁.₅O₃": 14.0, "β-Al₀.₇₅Ga₁.₂₅O₃": 13.9}, "atoms_held": [1, 4, 7, 10, 13, 16, 19, 22, 25, 28, 31, 34, 37, 40, 43, 46, 49, 52, 55, 58, 61, 64, 67, 70, 73, 76, 79, 82, 85, 88, 91, 94, 97, 100, 103, 106, 109, 112, 115, 118], "structure_before_relaxing_A": {"symbols": ["O", "O", "O", "O", "O", "O", "O", "O", "O", "O", "O", "O", "O", "O", "O", "O", "O", "O", "O", "O", "O", "O", "O", "O", "O", "O", "O", "O", "O", "O", "O", "O", "O", "O", "O", "O", "Al", "Al", "Al", "Ga", "Ga", "Ga", "Al", "Al", "Al", "Ga", "Ga", "Ga", "Ga", "Ga", "Ga", "Ga", "Ga", "Ga", "Ga", "Ga", "Ga", "Ga", "Ga", "Ga", "O", "O", "O", "O", "O", "O", "O", "O", "O", "O", "O", "O", "O", "O", "O", "O", "O", "O", "O", "O", "O", "O", "O", "O", "O", "O", "O", "O", "O", "O", "O", "O", "O", "O", "O", "O", "Al", "Al", "Al", "Al", "Al", "Al", "Al", "Al", "Al", "Ga", "Ga", "Ga", "Ga", "Ga", "Ga", "Ga", "Ga", "Ga", "Ga", "Ga", "Ga", "Ga", "Ga", "Ga"], "cell": [[14.530355, 0.0, 0.0], [0.0, 2.991, 0.0], [5.857237, 0.0, 27.885918]], "positions": [[3.318521, 0.0, 0.985241], [6.713864, 0.0, 5.652115], [10.109207, 0.0, 10.318989], [10.461355, 1.4955, 1.009817], [13.856698, 1.4955, 5.676691], [2.721686, 1.4955, 10.343565], [12.85349, 0.0, 1.054022], [1.718478, 0.0, 5.720896], [5.113821, 0.0, 10.38777], [5.62121, 1.4955, 0.967613], [9.016553, 1.4955, 5.634487], [12.411896, 1.4955, 10.301361], [8.137492, 0.0, 1.20132], [11.532835, 0.0, 5.868194], [14.928178, 0.0, 10.535068], [0.855265, 1.4955, 1.230994], [4.250608, 1.4955, 5.897868], [7.645951, 1.4955, 10.564742], [9.788206, 0.0, 3.465554], [13.183549, 0.0, 8.132428], [16.578892, 0.0, 12.799302], [2.540078, 1.4955, 3.43588], [5.935421, 1.4955, 8.102754], [9.330764, 1.4955, 12.769628], [5.072208, 0.0, 3.612851], [8.467551, 0.0, 8.279725], [11.862894, 0.0, 12.946599], [12.304488, 1.4955, 3.69926], [15.699831, 1.4955, 8.366134], [4.564819, 1.4955, 13.033008], [14.607178, 0.0, 3.681633], [3.472166, 0.0, 8.348507], [6.867509, 0.0, 13.015381], [7.464343, 1.4955, 3.657057], [10.859686, 1.4955, 8.323931], [14.255029, 1.4955, 12.990805], [10.843387, 0.0, 27.88352], [8.381493, 0.0, 4.664476], [11.776836, 0.0, 9.33135], [12.199418, 1.4955, 0.023009], [1.064406, 1.4955, 4.689883], [4.459749, 1.4955, 9.356757], [12.939549, 0.0, 4.669272], [16.334892, 0.0, 9.336146], [5.19988, 0.0, 14.00302], [5.72628, 1.4955, 4.643865], [9.121623, 1.4955, 9.310739], [12.516966, 1.4955, 13.977613], [14.509429, 0.0, 1.8244], [3.374417, 0.0, 6.491274], [6.76976, 0.0, 11.158148], [7.259099, 1.4955, 1.794038], [10.654442, 1.4955, 6.460912], [14.049785, 1.4955, 11.127786], [3.41627, 0.0, 2.842474], [6.811613, 0.0, 7.509348], [10.206956, 0.0, 12.176222], [10.666599, 1.4955, 2.872836], [14.061942, 1.4955, 7.53971], [2.92693, 1.4955, 12.206584], [13.495699, 0.0, 14.995375], [16.89622, 0.0, 19.623807], [5.766386, 0.0, 24.252239], [6.181992, 1.4955, 14.983225], [9.582513, 1.4955, 19.611657], [12.983034, 1.4955, 24.240089], [8.490071, 0.0, 14.97954], [11.890592, 0.0, 19.607972], [15.291113, 0.0, 24.236404], [15.820862, 1.4955, 14.960741], [4.691028, 1.4955, 19.589173], [8.091549, 1.4955, 24.217605], [3.824719, 0.0, 15.18338], [7.22524, 0.0, 19.811812], [10.625761, 0.0, 24.440244], [11.01666, 1.4955, 15.228128], [14.417181, 1.4955, 19.85656], [17.817702, 1.4955, 24.484992], [5.460974, 0.0, 17.434651], [8.861495, 0.0, 22.063083], [12.262016, 0.0, 26.691515], [12.670985, 1.4955, 17.448824], [16.071506, 1.4955, 22.077256], [19.472027, 1.4955, 26.705688], [15.231583, 0.0, 17.590791], [18.632104, 0.0, 22.219223], [7.50227, 0.0, 26.847655], [8.000604, 1.4955, 17.650936], [11.401125, 1.4955, 22.279368], [14.801646, 1.4955, 26.9078], [10.307487, 0.0, 17.664388], [13.708008, 0.0, 22.29282], [17.108529, 0.0, 26.921252], [17.649263, 1.4955, 17.630945], [6.519429, 1.4955, 22.259377], [9.91995, 1.4955, 26.887809], [15.169262, 0.0, 14.007201], [4.039428, 0.0, 18.635633], [7.439949, 0.0, 23.264065], [7.842746, 1.4955, 14.017908], [11.243267, 1.4955, 18.64634], [14.643788, 1.4955, 23.274772], [8.642058, 0.0, 18.625276], [12.042579, 0.0, 23.253708], [15.4431, 0.0, 27.88214], [15.899217, 1.4955, 18.61421], [19.299738, 1.4955, 23.242642], [8.169904, 1.4955, 27.871074], [10.124112, 0.0, 15.804021], [13.524633, 0.0, 20.432453], [16.925154, 0.0, 25.060885], [17.464886, 1.4955, 15.769134], [6.335052, 1.4955, 20.397566], [9.735573, 1.4955, 25.025998], [13.554682, 0.0, 16.857535], [16.955203, 0.0, 21.485967], [5.825369, 0.0, 26.114399], [6.347572, 1.4955, 16.850546], [9.748093, 1.4955, 21.478978], [13.148614, 1.4955, 26.10741]]}, "structure_after_relaxing_A": {"symbols": ["O", "O", "O", "O", "O", "O", "O", "O", "O", "O", "O", "O", "O", "O", "O", "O", "O", "O", "O", "O", "O", "O", "O", "O", "O", "O", "O", "O", "O", "O", "O", "O", "O", "O", "O", "O", "Al", "Al", "Al", "Ga", "Ga", "Ga", "Al", "Al", "Al", "Ga", "Ga", "Ga", "Ga", "Ga", "Ga", "Ga", "Ga", "Ga", "Ga", "Ga", "Ga", "Ga", "Ga", "Ga", "O", "O", "O", "O", "O", "O", "O", "O", "O", "O", "O", "O", "O", "O", "O", "O", "O", "O", "O", "O", "O", "O", "O", "O", "O", "O", "O", "O", "O", "O", "O", "O", "O", "O", "O", "O", "Al", "Al", "Al", "Al", "Al", "Al", "Al", "Al", "Al", "Ga", "Ga", "Ga", "Ga", "Ga", "Ga", "Ga", "Ga", "Ga", "Ga", "Ga", "Ga", "Ga", "Ga", "Ga"], "cell": [[14.530355, 0.0, 0.0], [0.0, 2.991, 0.0], [5.857237, 0.0, 27.885918]], "positions": [[3.321271, -0.0, 0.992958], [6.713864, 0.0, 5.652115], [10.103126, -0.0, 10.332082], [10.456141, 1.4955, 1.022014], [13.856698, 1.4955, 5.676691], [2.724487, 1.4955, 10.344161], [12.843512, -0.0, 1.066411], [1.718478, 0.0, 5.720896], [5.11743, 0.0, 10.391135], [5.623423, 1.4955, 0.973144], [9.016553, 1.4955, 5.634487], [12.414368, 1.4955, 10.299213], [8.134675, -0.0, 1.204992], [11.532835, 0.0, 5.868194], [14.930614, 0.0, 10.537883], [0.852467, 1.4955, 1.239004], [4.250608, 1.4955, 5.897868], [7.642033, 1.4955, 10.559493], [9.788212, -0.0, 3.469227], [13.183549, 0.0, 8.132428], [16.587119, 0.0, 12.800348], [2.541736, 1.4955, 3.439572], [5.935421, 1.4955, 8.102754], [9.273701, 1.4955, 12.794219], [5.075297, 0.0, 3.614311], [8.467551, 0.0, 8.279725], [11.830908, -0.0, 12.947095], [12.307357, 1.4955, 3.702631], [15.699831, 1.4955, 8.366134], [4.591967, 1.4955, 13.015831], [14.607813, -0.0, 3.684575], [3.472166, 0.0, 8.348507], [6.916388, 0.0, 13.023601], [7.465314, 1.4955, 3.660148], [10.859686, 1.4955, 8.323931], [14.244444, 1.4955, 12.991813], [10.845673, -0.0, 27.89219], [8.381493, 0.0, 4.664476], [11.776372, -0.0, 9.337678], [12.189924, 1.4955, 0.031653], [1.064406, 1.4955, 4.689883], [4.462188, 1.4955, 9.359352], [12.941667, -0.0, 4.673364], [16.334892, 0.0, 9.336146], [5.23793, 0.0, 13.981522], [5.727177, 1.4955, 4.647687], [9.121623, 1.4955, 9.310739], [12.498388, 1.4955, 13.973864], [14.503, -0.0, 1.828585], [3.374417, 0.0, 6.491274], [6.77409, 0.0, 11.164873], [7.259537, 1.4955, 1.800604], [10.654442, 1.4955, 6.460912], [14.050033, 1.4955, 11.126684], [3.417904, -0.0, 2.849783], [6.811613, 0.0, 7.509348], [10.160628, -0.0, 12.197686], [10.669096, 1.4955, 2.882547], [14.061942, 1.4955, 7.53971], [2.937819, 1.4955, 12.207377], [13.49295, 0.0, 14.987991], [16.89622, 0.0, 19.623807], [5.772017, 0.0, 24.239438], [6.187328, 1.4955, 14.971032], [9.582513, 1.4955, 19.611657], [12.980437, 1.4955, 24.239311], [8.500461, 0.0, 14.966016], [11.890592, 0.0, 19.607972], [15.287638, -0.0, 24.23309], [15.818701, 1.4955, 14.954867], [4.691028, 1.4955, 19.589173], [8.088913, 1.4955, 24.219501], [3.826881, 0.0, 15.180107], [7.22524, 0.0, 19.811812], [10.623077, -0.0, 24.437458], [11.019602, 1.4955, 15.220263], [14.417181, 1.4955, 19.85656], [17.821365, 1.4955, 24.490084], [5.461329, 0.0, 17.431179], [8.861495, 0.0, 22.063083], [12.253585, -0.0, 26.689943], [12.670038, 1.4955, 17.44583], [16.071506, 1.4955, 22.077256], [19.529978, 1.4955, 26.681814], [15.228819, -0.0, 17.589392], [18.632104, 0.0, 22.219223], [7.534809, 0.0, 26.847509], [7.997951, 1.4955, 17.647391], [11.401125, 1.4955, 22.279368], [14.773829, 1.4955, 26.925897], [10.306876, 0.0, 17.661534], [13.708008, 0.0, 22.29282], [17.058832, -0.0, 26.912728], [17.64828, 1.4955, 17.62828], [6.519429, 1.4955, 22.259377], [9.930452, 1.4955, 26.88702], [15.167317, 0.0, 13.998103], [4.039428, 0.0, 18.635633], [7.44073, 0.0, 23.257234], [7.852272, 1.4955, 14.008632], [11.243267, 1.4955, 18.64634], [14.64113, 1.4955, 23.272188], [8.639785, 0.0, 18.621331], [12.042579, 0.0, 23.253708], [15.404518, -0.0, 27.903821], [15.898438, 1.4955, 18.610591], [19.299738, 1.4955, 23.242642], [8.189087, 1.4955, 27.875443], [10.130271, 0.0, 15.799528], [13.524633, 0.0, 20.432453], [16.920744, 0.0, 25.053658], [17.464188, 1.4955, 15.762881], [6.335052, 1.4955, 20.397566], [9.735058, 1.4955, 25.027053], [13.553264, 0.0, 16.850463], [16.955203, 0.0, 21.485967], [5.872571, 0.0, 26.093225], [6.344997, 1.4955, 16.840797], [9.748093, 1.4955, 21.478978], [13.137504, 1.4955, 26.10663]]}}, "run_times": ["r²SCAN relaxation of a strained layer in the DFT code, 2 runs (20 atoms): 33 to 56 s each on 16 vCPUs (Intel Xeon).", "r²SCAN bands and permittivity of a strained layer in the DFT code, 2 runs (20 atoms): 48 to 56 s each on 16 vCPUs (AMD EPYC, Intel Xeon).", "r²SCAN, HSE06, dielectric-dependent hybrid and spin–orbit levels of a strained layer in the DFT code, 2 runs (20 atoms): 32 to 89 s each on 16 vCPUs (AMD EPYC).", "r²SCAN relaxation of the superlattice (120 atoms): 77 s on 16 vCPUs (Intel Xeon)."]}